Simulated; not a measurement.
{"formula": "SrIn2Si2O8", "space_group": "P2_1/c", "property": "electric field gradients and quadrupole couplings", "method": {"name": "r²SCAN", "program": "dft", "known_error": "In our tests on 74 crystals, 83 quadrupole couplings of various elements lay typically 10% from the measured ones, and within 25% four times in five, though small ones can be far off."}, "notes": ["The gradients are for atoms at rest. Vzz is the tensor's principal value of largest size. A coupling is the size of eQVzz/h, for the isotope's tabulated quadrupole moment Q (Stone, IAEA, INDC(NDS)-0833, 2021). A site's number counts its element's sites in the structure's order.", "Spin–orbit coupling is left out, which can move the gradients at and beside In. In our tests it moved some heavy elements' by next to nothing, and Bi's in Bi₂Se₃ by over half.", "The remaining notes are on the crystal's structure and ground state.", "The gap in r²SCAN is typically 20 to 30% too narrow, by our tests."], "caution": "Some of these results are doubtful; see the notes after them.", "values": {"sites": {"Sr": {"Vzz_1e21_V_per_m2": 4.99, "asymmetry": 0.75, "isotope": "87Sr", "quadrupole_coupling_size_MHz": 36.8, "highest_NQR_line_MHz": 5.84}, "In1": {"Vzz_1e21_V_per_m2": -7.04, "asymmetry": 0.93, "Vzz_axis": "at 37° to its shortest bond (to O)", "isotope": "115In", "quadrupole_coupling_size_MHz": 131, "highest_NQR_line_MHz": 20.3}, "In2": {"Vzz_1e21_V_per_m2": 6.29, "asymmetry": 0.23, "Vzz_axis": "at 78° to its shortest bond (to O)", "isotope": "115In", "quadrupole_coupling_size_MHz": 117, "highest_NQR_line_MHz": 19.5}, "Si1": {"Vzz_1e21_V_per_m2": 1.52, "asymmetry": 0.49}, "Si2": {"Vzz_1e21_V_per_m2": 2.13, "asymmetry": 0.26}, "O1": {"Vzz_1e21_V_per_m2": 6.16, "asymmetry": 0.53, "isotope": "17O", "quadrupole_coupling_size_MHz": 3.81, "highest_NQR_line_MHz": 1.09}, "O2": {"Vzz_1e21_V_per_m2": 6.32, "asymmetry": 0.85, "isotope": "17O", "quadrupole_coupling_size_MHz": 3.91, "highest_NQR_line_MHz": 1.06}, "O3": {"Vzz_1e21_V_per_m2": 5.34, "asymmetry": 0.86, "isotope": "17O", "quadrupole_coupling_size_MHz": 3.31, "highest_NQR_line_MHz": 0.896}, "O4": {"Vzz_1e21_V_per_m2": 5.49, "asymmetry": 0.9, "isotope": "17O", "quadrupole_coupling_size_MHz": 3.4, "highest_NQR_line_MHz": 0.914}, "O5": {"Vzz_1e21_V_per_m2": -6.86, "asymmetry": 0.94, "isotope": "17O", "quadrupole_coupling_size_MHz": 4.25, "highest_NQR_line_MHz": 1.13}, "O6": {"Vzz_1e21_V_per_m2": 7.17, "asymmetry": 0.82, "isotope": "17O", "quadrupole_coupling_size_MHz": 4.44, "highest_NQR_line_MHz": 1.21}, "O7": {"Vzz_1e21_V_per_m2": -5.29, "asymmetry": 0.93, "isotope": "17O", "quadrupole_coupling_size_MHz": 3.27, "highest_NQR_line_MHz": 0.876}, "O8": {"Vzz_1e21_V_per_m2": -6.03, "asymmetry": 0.79, "isotope": "17O", "quadrupole_coupling_size_MHz": 3.73, "highest_NQR_line_MHz": 1.02}}}, "structure": {"cell": {"a": 8.53, "b": 9.529, "c": 9.653, "beta": 93.48}, "sites": [["Sr", "4e", 0.251, 0.071, 0.0914], ["In", "4e", 0.0787, 0.6651, 0.0334], ["In", "4e", 0.4154, 0.0573, 0.7037], ["Si", "4e", 0.0472, 0.1051, 0.7477], ["Si", "4e", 0.4783, 0.7081, 0.0784], ["O", "4e", 0.037, 0.0157, 0.3541], ["O", "4e", 0.0647, 0.6376, 0.6256], ["O", "4e", 0.0576, 0.2373, 0.6401], ["O", "4e", 0.2176, 0.0587, 0.817], ["O", "4e", 0.3136, 0.617, 0.0516], ["O", "4e", 0.4199, 0.2115, 0.5579], ["O", "4e", 0.4461, 0.6314, 0.6236], ["O", "4e", 0.4319, 0.1136, 0.3003]], "relaxed_in": "r²SCAN", "starting_structure": "a calculated one from the Open Quantum Materials Database"}, "ground_state": {"method": "r²SCAN", "program": "dft", "energy_above_hull_meV_per_atom": 72, "magnetic_order": "none"}, "notes_on_the_results": {"notes": ["By Löwdin's projections, In1's p orbital along the axis of Vzz holds 0.37 electrons, and the two across it 0.35 each on average; In2's p orbital along the axis of Vzz holds 0.35 electrons, and the two across it 0.37 each on average. These counts move charge from anions to cations, so they compare only between sites with like neighbours, and to about 0.03 electron. In our tests an imbalance of under 0.2 electron followed the gradient poorly.", "Where the asymmetry is near 1, Vzz's sign and axis say little."]}, "run_times": {"this_property": ["r²SCAN single point with electric field gradients (52 atoms, 54 k-points): 34 s on 16 vCPUs (Intel Xeon).", "r²SCAN single point (52 atoms, 54 k-points): 36 s on 16 vCPUs (AMD EPYC).", "Together these used 19 vCPU-minutes."]}}